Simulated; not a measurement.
{"formula": "LaVSe4", "space_group": "P-1", "property": "Bader charges", "method": {"name": "r²SCAN+rVV10, with Bader's analysis of the density", "program": "our DFT code", "known_error": "In our tests on over 100 crystals, our DFT code's and VASP's mean charges of an element differed by 0.01 e in the median, and by about 0.3 e at most, in perchlorates, where our DFT code's match a calculation with all the electrons."}, "notes": ["Sites are numbered by element in the order of the structure's list, and are given only where an element's atoms differ by 0.05 e or more.", "A Bader charge is not an oxidation state: in a salt it's usually smaller, and in an alloy it also counts how the atoms share the space.", "Our own script averages the atoms' charges, and gives any maximum of the density on a bond between two like atoms of a non-metal or metalloid to those atoms.", "The remaining notes are on the crystal's structure and ground state.", "The gap in r²SCAN+rVV10 is typically 20 to 30% too narrow, by our tests."], "structure": {"cell": {"a": 6.881, "b": 7.057, "c": 7.202, "alpha": 88.35, "beta": 87.15, "gamma": 85.49}, "sites": [["La", "2i", 0.2221, 0.2154, 0.0696], ["V", "2i", 0.2439, 0.714, 0.2076], ["Se", "2i", 0.0257, 0.0889, 0.7276], ["Se", "2i", 0.237, 0.6246, 0.9059], ["Se", "2i", 0.2524, 0.4605, 0.3988], ["Se", "2i", 0.5088, 0.0973, 0.7462]], "relaxed_in": "r²SCAN+rVV10", "starting_structure": "a calculated one from the Open Quantum Materials Database"}, "values": {"mean_charges_e": {"La": 1.85, "V": 1.42, "Se": -0.82}, "charges_of_unlike_sites_e": {"Se1": -0.82, "Se2": -0.88, "Se3": -0.7, "Se4": -0.86}, "mean_basin_volumes_Å3": {"La": 22.3, "V": 10.5, "Se": 35.3}}, "ground_state": {"method": "r²SCAN+rVV10", "program": "our DFT code", "energy_above_hull_meV_per_atom": 137, "magnetic_order": "none"}, "run_times": {"this_property": ["Our DFT code, r²SCAN+rVV10 single point with Bader charges (12 atoms, 120 k-points): 19 s on 16 vCPUs (AMD EPYC)."]}}